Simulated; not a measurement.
{"formula": "Ba2PdCuAl4", "space_group": "Amm2", "property": "relaxed structure and formation energy", "method": {"name": "r²SCAN", "program": "dft", "known_error": "On alloys and other crystals with few anions or none in our tests, it missed measured formation enthalpies by 0.05 eV per atom and volumes by 1.5% on average. Its competing phases and elements may have used one too. Put on one zero, their energies agreed within 0.13 meV per atom in nine of ten, but about one magnetic run in fifty ended in another state."}, "notes": ["A learned potential took the relaxation's first steps, and DFT finished it. No distortion of lower symmetry was looked for, except any that an order of spins or orbitals brings, so the crystal may be unstable against one.", "The hull is built from a list of measured and predicted phases of these elements, in the same method. Most of those were relaxed by a learned potential and then loosely by DFT, which in a few left the potential's cell as it was.", "In our tests the cohesive energies of 22 transition metals missed by 0.4 eV per atom on average, and a compound carries its elements' errors in proportion.", "The states at the Fermi level are averaged over about 0.1 eV.", "A label such as Ba1 counts that element's sites, in the structure's order.", "The formation energy is relative to bcc Ba, fcc Pd (ferromagnetic in r²SCAN, unlike the real metal; the moments lower that metal by about 10 meV per Pd atom), fcc Cu and fcc Al.", "Our list of phases has no other structure of this formula, so none was compared."], "structure": {"cell": {"a": 7.378, "b": 4.243, "c": 12.381}, "sites": [["Ba", "2a", 0, 0, 0], ["Ba", "2b", 0.5, 0, 0.0776], ["Pd", "2a", 0, 0, 0.2671], ["Cu", "2b", 0.5, 0, 0.8073], ["Al", "4c", 0.1886, 0, 0.7304], ["Al", "4c", 0.3185, 0, 0.349]], "relaxed_in": "r²SCAN", "before_relaxation": {"source": "a calculated one from the Open Quantum Materials Database", "space_group": "Amm2", "cell": {"a": 7.419, "b": 4.254, "c": 12.333}, "sites": [["Ba", "2a", 0, 0, 0], ["Ba", "2b", 0.5, 0, 0.0805], ["Pd", "2a", 0, 0, 0.2683], ["Cu", "2b", 0.5, 0, 0.8097], ["Al", "4c", 0.1896, 0, 0.7288], ["Al", "4c", 0.3172, 0, 0.3542]]}}, "values": {"formation_energy_eV_per_atom": -0.481, "energy_above_hull_meV_per_atom": 0, "cohesive_energy_eV_per_atom": 3.79, "band_gap_eV": 0.0, "states_at_fermi_level_per_eV_per_atom": 0.48, "unenhanced_sommerfeld_coefficient_mJ_per_K2_per_mol_of_atoms": 1.14, "density_g_per_cm3": 4.73, "volume_Å3_per_atom": 24.23, "magnetic_order": "none", "dimensions_of_bonding": 3, "is_polar": true, "nearest_neighbours_Å": {"Cu–Al": 2.49, "Pd–Al": 2.56, "Ba–Pd": 3.31, "Ba–Cu": 3.35}, "neighbours": {"Ba1": "3 Pd (1 at 3.31 and 2 at 3.58 Å), 10 Al (2 at 3.62, 4 at 3.68 and 4 at 3.82 Å) and 4 Ba (2 at 3.81 and 2 at 4.24 Å)", "Ba2": "3 Cu (1 at 3.35 and 2 at 3.55 Å), 10 Al (2 at 3.62, 4 at 3.65 and 4 at 3.78 Å) and 4 Ba (2 at 3.81 and 2 at 4.24 Å)", "Pd": "6 Al (2 at 2.56 and 4 at 2.58 Å) and 3 Ba (1 at 3.31 and 2 at 3.58 Å)", "Cu": "6 Al (2 at 2.49 and 4 at 2.56 Å) and 3 Ba (1 at 3.35 and 2 at 3.55 Å)", "Al1": "1 Cu at 2.49 Å, 2 Pd at 2.58 Å, 3 Al (2 at 2.75 and 1 at 2.78 Å) and 5 Ba (1 at 3.62, 2 at 3.65 and 2 at 3.82 Å)", "Al2": "1 Pd at 2.56 Å, 2 Cu at 2.56 Å, 3 Al (1 at 2.68 and 2 at 2.75 Å) and 5 Ba (1 at 3.62, 2 at 3.68 and 2 at 3.78 Å)"}, "lowest_mixture_of_other_formulas": [{"formula": "BaPdAl2", "space_group": "Cmcm", "share_of_atoms": 0.5, "formation_energy_eV_per_atom": -0.642, "structure_is_by_analogy": true}, {"formula": "BaCuAl2", "space_group": "Cmcm", "share_of_atoms": 0.5, "formation_energy_eV_per_atom": -0.318, "structure_is_by_analogy": true}], "energy_above_that_mixture_meV_per_atom": -1}, "notes_on_the_results": {"notes": ["No moments survive from a start with parallel spins."]}, "run_times": {"relaxation_and_ground_state": ["The learned potential PET-MAD, first guess at the structure, which DFT may not use (8 atoms): 16 s on 4 vCPUs (AMD EPYC).", "r²SCAN single point, 4 runs (8 atoms): from 10 s (162 k-points, light settings) to 29 s (480 k-points) on 4 vCPUs (AMD EPYC), summing to 80 s.", "r²SCAN relaxation, 2 runs (8 atoms): 13 s (225 k-points, 5 steps) and 16 s (480 k-points, 3 steps) on 16 vCPUs (AMD EPYC).", "r²SCAN single point with band energies (8 atoms, 240 k-points, bands at 208 k-points): 18 s on 16 vCPUs (AMD EPYC).", "Together these used 19 vCPU-minutes."]}}